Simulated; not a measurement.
{"material": "amorphous SiO₂/largely crystalline HfO₂ with an oxide layer of 50% Mo and 50% Pr", "family": "dipole layers between amorphous silica and largely crystalline hafnia", "design": {"dopant": "Pr", "codopant": "Mo", "share": 50}, "added_cations_1e14_per_cm2": {"Mo": 3.63, "Pr": 3.63}, "method": "Learned potentials made this structure. NEP89 quenched the two films, and PET-MAD relaxed them, and then, with every mass set to 25 u, melted the middle of the stack at 5000 K, held it at 3200 K for 4.5 ps, cooled it to 1400 K in 9 ps and then to 100 K, and relaxed it. r²SCAN in our DFT code at 500 eV (PAW, Γ point, dipole correction) then relaxed it for up to 12 steps, towards 0.12 eV/Å. Atoms tagged 0 stayed where the potentials put them, and those tagged 2 moved as one body. The undoped stacks' and crystalline oxides' values were calculated beforehand in our DFT code, with the same PAW files. A threshold shift is the vacuum step of a blank, which is the same stack with a layer of HfO₂, less this stack's. The learned potential is poor for open 4f shells, so it melted La in place of Pr, and only the DFT relaxation tells the two apart. There Pr is trivalent, with its 4f electrons held in the core, so their levels are left out of the gap.", "check_against_measurements": "This method missed its check: for six elements, differences between mean shifts were 0.32 V off, where 0.25 was allowed and predicting no change gives 0.44. That supports a large change's direction, and not its size. The other quantities are unchecked. No measured shift was compared for Mo. No measured shift was compared for Pr.", "limits": "There is no silicon channel, gate metal or fixed charge, and the layer was put at the interface by hand. The potentials have no explicit long-range electrostatics. PET-MAD's energies favour large dipoles more than r²SCAN's do, so it probably exaggerates differences between layers. The slab's free faces can set its gap. The melt's height is fixed by an assumed volume for each oxide, which the added thickness mostly repeats.", "note": "This is one small glass. Its step scatters from glass to glass by 0.6 to 1.2 V, depending on the layer, so only the mean of many is a prediction. A state's shares are as our DFT code divides it among the atoms, and another division would give other shares.", "caution": "Some of these results are doubtful; see the notes after them.", "zero_of_the_shifts": "The blank only adds HfO₂ to HfO₂, which should shift nothing, yet its vacuum step lies 0.26 ± 0.05 V from that of the stack with no layer, for an unknown cause. So the zero of these shifts is unsure by about that much, and those from the blank were mostly more negative than the measured ones.", "threshold_shift_of_all_cells_V": {"mean": -0.447, "standard_error": 0.077, "cells": 127, "mean_from_the_stack_with_no_layer": -0.185}, "r2SCAN": {"vacuum_step_hafnia_less_silica_eV": -1.974, "slab_gap_eV": 2.433, "highest_filled_state_shares": {"Si": 0.02, "O": 0.95, "Hf": 0.01, "Mo": 0.0, "Pr": 0.01}, "lowest_empty_state_shares": {"Si": 0.0, "O": 0.37, "Hf": 0.06, "Mo": 0.57, "Pr": 0.0}, "threshold_shift_V": -0.118, "largest_force_left_eV_per_angstrom": 0.464, "dopants": {"Mo": {"effective_coordination_number": 4.18, "oxygen_bond_angstrom": 1.796, "share_of_its_oxygens_on_Si": 0.22, "share_of_its_oxygens_on_Hf": 0.44}, "Pr": {"effective_coordination_number": 5.91, "oxygen_bond_angstrom": 2.42, "share_of_its_oxygens_on_Si": 0.42, "share_of_its_oxygens_on_Hf": 0.42}}, "Si_O_Si_bridges": 40, "oxygens_on_one_Si": 16, "O_O_bonds": 0}, "structure_from_the_learned_potentials": {"cell_angstrom": [10.5, 10.5, 30.0], "elements": "Si O Si Si Si O O O O Si O O Si O O O O O Si O O Si O O Si Si O Si O Si O O O O Si O O Si O Si O O O Si Si O Si Si Si O Si O O O Si O O O O O O O O Si O O O O O Si O O O Hf Hf Hf Hf Hf Hf O Hf O Hf O O O O O Hf Hf O O O O Hf O O O Hf O O O O O Hf O O O O Hf Hf Hf Hf O O O O O O O O Hf O Hf O O O Hf O O O O Hf O O O O Hf O Hf O O Hf O O O O Mo O O Mo Pr O Mo Pr Pr O Mo O Pr O O O O O O O O O O", "tags": "11110110001110111110001100100110001001000111100100111100011001000011011112122121111121212221122221111212121121221211221111211221112211222222122211111111111111111111111111", "positions_angstrom": [[10.482, 9.47, 15.189], [7.733, 0.193, 11.569], [4.97, 8.802, 10.168], [2.593, 7.815, 9.206], [8.864, 7.868, 6.232], [0.061, 3.375, 12.281], [1.874, 7.669, 10.635], [5.533, 2.681, 6.57], [7.373, 4.471, 5.93], [2.384, 2.802, 8.786], [4.835, 7.724, 11.438], [9.252, 4.127, 10.176], [4.606, 6.055, 11.552], [10.433, 10.126, 8.461], [5.146, 10.339, 10.575], [8.802, 1.395, 9.6], [8.69, 8.118, 10.269], [3.469, 1.835, 9.583], [7.678, 7.545, 9.212], [9.747, 3.645, 5.281], [7.304, 3.575, 8.374], [9.928, 2.061, 5.661], [5.603, 5.713, 12.751], [7.668, 2.671, 11.786], [4.35, 5.27, 8.69], [6.373, 3.944, 7.08], [3.566, 9.071, 9.358], [0.784, 9.171, 7.449], [3.167, 4.187, 8.571], [1.633, 6.433, 11.611], [0.95, 5.282, 10.747], [6.188, 0.344, 5.551], [8.029, 0.079, 7.396], [1.421, 7.861, 8.134], [0.24, 3.834, 10.754], [2.064, 2.247, 7.322], [4.922, 0.519, 7.904], [4.259, 1.558, 16.733], [10.311, 8.581, 6.312], [8.949, 4.845, 6.063], [3.718, 6.763, 8.769], [1.529, 9.4, 14.561], [0.152, 10.015, 16.685], [8.438, 4.625, 8.887], [4.878, 1.024, 9.466], [1.906, 10.106, 6.765], [2.13, 1.106, 6.189], [7.576, 1.52, 10.668], [5.07, 1.144, 6.404], [5.334, 5.141, 7.421], [2.355, 5.122, 15.802], [4.85, 4.055, 20.097], [8.742, 2.776, 14.458], [7.606, 5.919, 9.381], [7.746, 10.481, 5.791], [3.649, 1.097, 5.605], [9.071, 6.394, 5.558], [4.961, 5.189, 10.222], [5.289, 1.596, 15.429], [9.815, 1.931, 7.29], [0.899, 1.515, 5.19], [2.815, 5.436, 17.297], [9.45, 4.824, 7.62], [9.256, 0.728, 8.229], [8.181, 7.773, 7.718], [7.981, 8.925, 5.351], [3.079, 5.879, 12.082], [6.201, 1.859, 9.838], [8.751, 1.072, 5.074], [0.282, 6.619, 14.337], [6.179, 8.19, 9.301], [1.084, 2.907, 9.735], [2.448, 2.305, 18.645], [7.088, 9.032, 24.497], [3.601, 5.675, 20.743], [8.838, 6.448, 23.398], [5.336, 1.196, 23.396], [9.273, 2.012, 19.65], [5.336, 6.446, 23.399], [5.455, 6.228, 21.356], [8.812, 6.959, 19.174], [5.815, 8.977, 17.838], [6.874, 4.855, 20.673], [5.016, 1.262, 18.145], [1.835, 10.327, 24.867], [1.884, 8.967, 21.196], [0.091, 5.039, 22.919], [0.055, 3.343, 20.296], [0.087, 9.035, 24.498], [1.836, 6.446, 23.403], [0.083, 10.289, 22.914], [6.332, 4.545, 15.48], [1.844, 6.367, 21.442], [3.585, 10.284, 22.912], [0.087, 3.783, 24.5], [7.088, 2.309, 23.108], [1.834, 2.633, 24.923], [5.138, 9.269, 20.584], [0.08, 3.219, 14.288], [3.164, 0.597, 20.484], [5.616, 1.33, 21.148], [8.838, 7.884, 24.925], [7.745, 3.229, 19.926], [5.336, 10.325, 24.868], [6.888, 10.226, 20.843], [0.088, 7.565, 23.108], [8.795, 0.79, 21.279], [8.496, 8.288, 17.628], [8.835, 10.325, 24.872], [1.367, 0.592, 17.851], [8.838, 1.197, 23.398], [3.587, 9.032, 24.496], [10.262, 9.363, 20.927], [1.836, 7.886, 24.926], [8.297, 8.723, 20.453], [5.561, 7.264, 15.574], [7.089, 10.282, 22.912], [3.586, 7.559, 23.11], [7.662, 0.418, 18.935], [5.536, 3.012, 13.42], [6.763, 9.302, 13.508], [6.163, 7.515, 13.747], [0.086, 2.317, 23.105], [1.184, 3.849, 18.208], [3.606, 0.069, 12.957], [7.088, 7.559, 23.109], [8.834, 5.075, 24.87], [4.297, 2.103, 19.768], [10.428, 2.203, 17.879], [8.731, 5.879, 21.077], [5.337, 2.633, 24.922], [3.583, 5.032, 22.916], [0.294, 5.346, 20.701], [3.678, 7.331, 19.602], [7.084, 5.033, 22.914], [3.586, 2.31, 23.109], [5.335, 5.074, 24.872], [3.585, 3.781, 24.5], [8.838, 2.634, 24.925], [1.834, 1.198, 23.394], [4.097, 3.2, 16.667], [5.337, 7.884, 24.923], [7.087, 3.781, 24.498], [1.836, 5.076, 24.879], [7.942, 6.884, 13.283], [0.988, 10.306, 11.914], [3.522, 4.692, 14.708], [3.293, 9.262, 20.172], [0.004, 7.545, 20.097], [2.636, 9.511, 18.536], [1.946, 0.191, 13.302], [9.051, 8.904, 12.28], [7.467, 10.494, 16.087], [5.001, 3.572, 14.988], [7.824, 4.557, 12.952], [7.198, 1.0, 13.793], [1.543, 1.821, 14.009], [7.371, 9.697, 17.587], [10.002, 5.213, 14.273], [5.0, 6.619, 17.58], [0.188, 0.178, 19.556], [10.141, 5.412, 18.675], [10.012, 7.889, 14.987], [6.982, 6.03, 19.014], [9.575, 10.357, 14.207], [1.221, 3.93, 16.005], [2.898, 0.763, 16.49], [2.113, 4.68, 19.765], [1.682, 6.411, 15.105], [0.651, 7.013, 12.775]]}, "structure_after_r2SCAN": {"cell_angstrom": [10.5, 10.5, 30.0], "elements": "Si O Si Si Si O O O O Si O O Si O O O O O Si O O Si O O Si Si O Si O Si O O O O Si O O Si O Si O O O Si Si O Si Si Si O Si O O O Si O O O O O O O O Si O O O O O Si O O O Hf Hf Hf Hf Hf Hf O Hf O Hf O O O O O Hf Hf O O O O Hf O O O Hf O O O O O Hf O O O O Hf Hf Hf Hf O O O O O O O O Hf O Hf O O O Hf O O O O Hf O O O O Hf O Hf O O Hf O O O O Mo O O Mo Pr O Mo Pr Pr O Mo O Pr O O O O O O O O O O", "tags": "11110110001110111110001100100110001001000111100100111100011001000011011112122121111121212221122221111212121121221211221111211221112211222222122211111111111111111111111111", "positions_angstrom": [[10.51, 9.337, 15.253], [7.743, 0.214, 11.701], [4.975, 8.779, 10.158], [2.599, 7.814, 9.196], [8.864, 7.868, 6.232], [0.087, 3.373, 12.308], [1.917, 7.64, 10.642], [5.533, 2.681, 6.57], [7.373, 4.471, 5.93], [2.384, 2.802, 8.786], [4.841, 7.69, 11.424], [9.264, 4.081, 10.167], [4.647, 6.021, 11.55], [10.433, 10.126, 8.461], [5.146, 10.313, 10.57], [8.781, 1.339, 9.626], [8.719, 8.171, 10.255], [3.482, 1.84, 9.583], [7.708, 7.555, 9.224], [9.747, 3.645, 5.281], [7.304, 3.575, 8.374], [9.928, 2.061, 5.661], [5.657, 5.651, 12.734], [7.667, 2.677, 11.808], [4.35, 5.27, 8.69], [6.373, 3.944, 7.08], [3.571, 9.066, 9.349], [0.784, 9.171, 7.449], [3.167, 4.187, 8.571], [1.68, 6.402, 11.611], [0.935, 5.283, 10.757], [6.188, 0.344, 5.551], [8.029, 0.079, 7.396], [1.421, 7.861, 8.134], [0.243, 3.826, 10.768], [2.064, 2.247, 7.322], [4.922, 0.519, 7.904], [4.24, 1.135, 16.836], [10.311, 8.581, 6.312], [8.949, 4.845, 6.063], [3.718, 6.763, 8.769], [1.544, 9.326, 14.584], [0.18, 9.68, 16.805], [8.444, 4.62, 8.893], [4.886, 1.014, 9.47], [1.906, 10.106, 6.765], [2.13, 1.106, 6.189], [7.578, 1.492, 10.727], [5.07, 1.144, 6.404], [5.334, 5.141, 7.421], [2.45, 5.025, 15.906], [4.895, 3.491, 20.292], [8.873, 2.731, 14.543], [7.65, 5.928, 9.407], [7.746, 10.481, 5.791], [3.649, 1.097, 5.605], [9.071, 6.394, 5.558], [4.982, 5.172, 10.208], [5.297, 1.346, 15.569], [9.815, 1.931, 7.29], [0.899, 1.515, 5.19], [3.257, 5.486, 17.186], [9.45, 4.824, 7.62], [9.256, 0.728, 8.229], [8.181, 7.773, 7.718], [7.981, 8.925, 5.351], [3.116, 5.814, 12.078], [6.21, 1.835, 9.879], [8.751, 1.072, 5.074], [0.359, 6.537, 14.355], [6.196, 8.172, 9.309], [1.102, 2.899, 9.761], [2.435, 1.772, 18.844], [7.16, 8.434, 24.655], [3.666, 5.128, 20.824], [8.91, 5.85, 23.556], [5.408, 0.598, 23.553], [9.341, 1.47, 19.837], [5.408, 5.848, 23.557], [5.504, 5.662, 21.515], [8.86, 6.479, 19.314], [5.82, 8.729, 17.845], [6.943, 4.322, 20.837], [5.067, 0.924, 18.231], [1.907, 9.729, 25.024], [1.97, 8.386, 21.368], [0.163, 4.441, 23.077], [0.153, 2.824, 20.429], [0.159, 8.437, 24.656], [1.908, 5.848, 23.56], [0.156, 9.691, 23.072], [5.991, 4.328, 16.367], [1.927, 5.745, 21.599], [3.657, 9.686, 23.069], [0.159, 3.185, 24.658], [7.16, 1.711, 23.266], [1.906, 2.035, 25.081], [5.25, 8.733, 20.676], [0.175, 3.214, 14.328], [3.255, 0.021, 20.625], [5.692, 0.773, 21.289], [8.91, 7.286, 25.083], [7.821, 2.685, 20.127], [5.408, 9.727, 25.026], [6.967, 9.689, 20.992], [0.16, 6.967, 23.265], [8.878, 0.244, 21.454], [8.454, 7.816, 17.786], [8.907, 9.727, 25.03], [1.468, 0.05, 18.061], [8.91, 0.599, 23.555], [3.659, 8.434, 24.654], [10.361, 8.79, 21.09], [1.909, 7.288, 25.084], [8.399, 8.183, 20.623], [5.976, 7.042, 15.581], [7.161, 9.684, 23.07], [3.658, 6.961, 23.268], [7.756, -0.09, 19.091], [5.958, 3.08, 13.952], [6.864, 9.236, 13.571], [6.276, 7.44, 13.74], [0.158, 1.719, 23.263], [1.108, 3.306, 18.316], [3.434, -0.006, 12.818], [7.16, 6.961, 23.266], [8.906, 4.477, 25.027], [4.348, 1.561, 19.92], [10.426, 1.678, 18.045], [8.798, 5.35, 21.243], [5.409, 2.035, 25.08], [3.655, 4.434, 23.074], [0.347, 4.82, 20.818], [3.78, 6.823, 19.77], [7.156, 4.435, 23.072], [3.658, 1.712, 23.266], [5.407, 4.476, 25.03], [3.658, 3.183, 24.657], [8.91, 2.035, 25.083], [1.906, 0.6, 23.552], [3.793, 2.72, 16.77], [5.409, 7.286, 25.08], [7.159, 3.183, 24.655], [1.909, 4.478, 25.036], [8.026, 6.842, 13.156], [0.776, 10.202, 11.953], [3.5, 4.34, 14.782], [3.368, 8.68, 20.317], [0.09, 6.98, 20.222], [2.667, 8.93, 18.692], [1.816, 0.114, 13.281], [9.048, 8.869, 12.318], [7.605, 10.202, 16.2], [4.967, 3.359, 15.391], [7.856, 4.478, 13.049], [7.34, 0.937, 13.974], [1.552, 1.744, 14.08], [7.434, 9.314, 17.648], [10.027, 5.163, 14.303], [5.312, 6.358, 17.624], [0.266, -0.368, 19.746], [10.124, 4.87, 18.805], [10.043, 7.771, 15.003], [7.055, 5.524, 19.202], [9.614, 10.291, 14.332], [1.258, 3.887, 16.23], [2.965, 0.199, 16.665], [2.152, 4.286, 19.695], [1.748, 6.259, 15.133], [0.737, 6.967, 12.814]]}, "notes_on_the_results": {"known_limit": "Where our DFT code holds a lanthanide's 4f shell in the core, it uses pslibrary's PAW files with an added f projector. That projector was set by agreement with VASP, so a repeat in VASP isn't wholly independent. "}, "run_times": ["melt and quench of 2 cells with the learned potential PET-MAD, 64 runs (170 atoms): 4,188 to 8,327 s each on 4 vCPUs (AMD EPYC).", "r²SCAN relaxation in our DFT code, 128 runs (170 atoms): 178 to 1,289 s each on 16 vCPUs (AMD EPYC, Intel Xeon).", "HSE06 single point in our DFT code, 4 runs (170 atoms): 519 to 1,327 s each on 16 vCPUs (AMD EPYC, Intel Xeon)."]}